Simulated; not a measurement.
{"formula": "RhIn8Bi2", "space_group": "Cm", "property": "relaxed structure and formation energy", "method": {"name": "r²SCAN", "program": "dft", "known_error": "On alloys and other crystals with few anions or none in our tests, it missed measured formation enthalpies by 0.05 eV per atom and volumes by 1.5% on average. Its competing phases and elements may have used any of our builds. Put on one zero, their energies agreed within 0.13 meV per atom in nine of ten, but about one magnetic run in fifty ended in another state."}, "notes": ["The hull is built from a list of measured and predicted phases of these elements, in the same method. Most of those were relaxed by a learned potential and then loosely by DFT, which in a few left the potential's cell as it was.", "In our tests the cohesive energies of 22 transition metals missed by 0.4 eV per atom on average, and a compound carries its elements' errors in proportion.", "Without spin–orbit coupling, which lowers free atoms of Tl, Pb, Bi and Po, the cohesive energy is too high.", "The states at the Fermi level are averaged over about 0.1 eV.", "A label such as In1 counts that element's sites, in the structure's order.", "The formation energy is relative to fcc Rh, tetragonal In and rhombohedral Bi.", "Our list of phases has no other structure of this formula, so none was compared."], "values": {"formation_energy_eV_per_atom": -0.083, "energy_above_hull_meV_per_atom": 97, "cohesive_energy_eV_per_atom": 2.74, "band_gap_eV": 0.0, "states_at_fermi_level_per_eV_per_atom": 0.46, "unenhanced_sommerfeld_coefficient_mJ_per_K2_per_mol_of_atoms": 1.08, "density_g_per_cm3": 8.26, "volume_Å3_per_atom": 26.3, "magnetic_order": "none", "formation_energy_with_spin_orbit_eV_per_atom": -0.083, "band_gap_with_spin_orbit_eV": 0.0, "states_at_fermi_level_with_spin_orbit_per_eV_per_atom": 0.46, "dimensions_of_bonding": 3, "is_polar": true, "nearest_neighbours_Å": {"Rh–In": 2.76, "In–In": 2.86, "In–Bi": 3.1}, "neighbours": {"Rh": "9 In at 2.76 to 2.87 Å [tricapped trigonal prism]", "In1": "1 Rh at 2.80 Å, 2 Bi at 3.17 Å and 7 In at 3.18 to 3.67 Å", "In2": "1 Rh at 2.76 Å, 4 Bi (2 at 3.18 and 2 at 3.21 Å) and 4 In (2 at 3.21 and 2 at 3.36 Å)", "In3": "7 In (5 at 3.11 to 3.25 and 2 at 3.66 to 3.67 Å) and 2 Bi at 3.47 Å", "In4": "5 In at 2.86 to 3.19 Å and 3 Bi (2 at 3.19 and 1 at 3.68 Å)", "In5": "2 Rh at 2.87 Å, 7 In at 2.96 to 3.30 Å and 2 Bi at 3.70 Å", "In6": "2 Rh at 2.78 Å, 8 In at 2.86 to 3.66 Å and 1 Bi at 3.61 Å", "In7": "2 Rh at 2.82 Å (96° apart), 2 Bi at 3.10 and 3.68 Å and 8 In at 3.18 to 3.36 Å", "In8": "1 Rh at 2.79 Å, 6 In (2 at 3.03, 2 at 3.11 and 2 at 3.35 Å) and 1 Bi at 3.11 Å", "Bi1": "8 In (5 at 3.11 to 3.18 and 3 at 3.61 to 3.68 Å)", "Bi2": "9 In at 3.10 to 3.70 Å"}, "shortest_distances_of_other_pairs_Å": {"Bi–Bi": 3.82}, "lowest_mixture_of_other_formulas": [{"formula": "InBi", "space_group": "F-43m", "share_of_atoms": 0.364, "formation_energy_eV_per_atom": -0.087, "structure_is_from": "the Materials Project"}, {"formula": "RhIn3", "space_group": "P4_2/mnm", "share_of_atoms": 0.364, "formation_energy_eV_per_atom": -0.392, "structure_is_from": "the Materials Project"}, {"formula": "In", "space_group": "Cmce", "share_of_atoms": 0.273, "formation_energy_eV_per_atom": -0.019, "lies_below_the_elements_reference": true, "structure_is_by_analogy": true}], "energy_above_that_mixture_meV_per_atom": 97}, "structure": {"cell": {"a": 18.221, "b": 4.206, "c": 8.612, "beta": 118.77}, "sites": [["Rh", "2a", 0, 0, 0], ["In", "2a", 0.0304, 0, 0.3509], ["In", "2a", 0.1269, 0, 0.9111], ["In", "2a", 0.2508, 0, 0.4543], ["In", "2a", 0.4098, 0, 0.3935], ["In", "2a", 0.4045, 0, 0.0444], ["In", "2a", 0.4754, 0, 0.7691], ["In", "2a", 0.6086, 0, 0.1942], ["In", "2a", 0.8295, 0, 0.7567], ["Bi", "2a", 0.6402, 0, 0.6493], ["Bi", "2a", 0.7691, 0, 0.1544]], "relaxed_in": "r²SCAN", "before_relaxation": {"source": "a calculated one from the Alexandria database", "space_group": "Cm", "cell": {"a": 18.539, "b": 4.104, "c": 8.507, "beta": 114.58}, "sites": [["Rh", "2a", 0, 0, 0], ["In", "2a", 0.011, 0, 0.3458], ["In", "2a", 0.1297, 0, 0.9131], ["In", "2a", 0.2342, 0, 0.4452], ["In", "2a", 0.3906, 0, 0.3953], ["In", "2a", 0.402, 0, 0.0406], ["In", "2a", 0.4865, 0, 0.7653], ["In", "2a", 0.6053, 0, 0.1927], ["In", "2a", 0.8376, 0, 0.7406], ["Bi", "2a", 0.6371, 0, 0.6332], ["Bi", "2a", 0.7666, 0, 0.107]]}}, "notes_on_the_results": {"notes": ["DFT reaches this structure both by itself and after a learned potential has taken the relaxation's first steps. No distortion of lower symmetry was looked for, except any that an order of spins or orbitals brings, so the crystal may be unstable against one.", "The values with spin–orbit coupling rest on a further run, with no atom moved. All the others leave it out. The coupling's change in the states at the Fermi level is only rough, above all near a band's edge, since its tetrahedra aren't corrected for the bands' curvature.", "The InBi in the mixture lies 63 meV per atom below a measured form, which is in space group P4/nmm (COD 9008957).", "No moments survive from a start with parallel spins."]}, "run_times": {"relaxation_and_ground_state": ["The learned potential PET-MAD, first guess at the structure, which DFT may not use (11 atoms): 12 s on 4 vCPUs (AMD EPYC).", "r²SCAN single point, 3 runs (11 atoms): from 15 s (36 k-points, spin-polarised) to 17 s (135 k-points, light settings) on 4 vCPUs (AMD EPYC), summing to 47 s.", "r²SCAN single point, 2 runs (11 atoms): 17 s (135 k-points, spin-polarised, light settings) and 21 s (288 k-points) on 16 vCPUs.", "r²SCAN relaxation, 3 runs (11 atoms): from 21 s (60 k-points, 8 steps) to 34 s (135 k-points, 10 steps) on 16 vCPUs (AMD EPYC), summing to 86 s.", "r²SCAN single point with band energies (11 atoms, 160 k-points, bands at 239 k-points): 44 s on 16 vCPUs (Intel Xeon).", "r²SCAN single point with density of states (11 atoms, 80 k-points, 640-point k-mesh for the density of states): 22 s on 16 vCPUs (AMD EPYC).", "r²SCAN+SOC single point with density of states (11 atoms, 80 k-points, 640-point k-mesh for the density of states): 91 s on 16 vCPUs (Intel Xeon).", "Together these used 79 vCPU-minutes."]}}